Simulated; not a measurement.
{"step": "H in the O vacancy → the vacancy + H on a nearby anion, in a cell of charge +1", "site": "a vacancy of O", "place": "0.8 Å into the β-Ga₂O₃ from interface 2, β-Ga₂O₃(-201) over amorphous Al₂O₃", "stack": "amorphous Al₂O₃ on β-Ga₂O₃(-201)", "series": ["the step H in the O vacancy → the vacancy + H on a nearby anion, in a cell of charge +1, at the O vacancy of β-Ga₂O₃ in a stack of amorphous Al₂O₃ on β-Ga₂O₃(-201), by its depth at interface 2, β-Ga₂O₃(-201) over amorphous Al₂O₃"], "model": "The clean cell has 270 atoms and is 10.6 × 10.6 Å in the plane. It repeats 14 Å of β-Ga₂O₃ and 11 Å of amorphous Al₂O₃, with no vacuum. The periodic stack has 14 Å of β-Ga₂O₃(-201), at its own lattice, and 11 Å of amorphous Al₂O₃, with two abrupt interfaces and no hydrogen. The glass was melted and quenched between the crystal's faces, with springs to keep the crystal whole, on the learned potential NEP89, and then annealed on the learned potential PET-MAD, while a restraint kept the layers from polarising along the normal. This one was chosen from 8 that r²SCAN relaxed, by their energies, gaps, built-in fields and odd coordinations. r²SCAN aged it by keeping whichever of 350 local disturbances lowered it, and relaxed its atoms and its period. It keeps a mean in-plane tension of 4 GPa, the interfaces' own included. It is one model of many possible local structures. The Al₂O₃ has partly ordered, following the crystal, with its O in five planes, so it is no true glass, though its band edges are taken as the glass's.", "method": "Plane-wave PAW DFT in our DFT code, with waves that fade out about a cutoff of 510 eV and end at 561, the one k-point (¼, ¼, ¼) and 0.01 eV of Gaussian smearing. A model of springs sketched routes for this step, with its possible partners and the sides from which they meet. A learned potential followed those, and proposed 4 routes. The meta-GGA r²SCAN took a single point at each one's top, and relaxed the ends of each, with all atoms free in a fixed lattice. It ran a climbing-image nudged elastic band of five inner images on 3 of them, and the one with about the lowest top is given, with a preference for the named bonds and for low ends. The screened hybrid HSE06 then relaxed that route's ends and band again. The values in the double range-separated hybrid HISS are single points on HSE06's structures. A charge's periodic images are removed by this study's own solution of Komsa and Pasquarello's model for layered dielectrics. A band edge is the bulk's in the same functional, lined up by the potential in its layer. Every functional's start, top and end were solved with a search for lower electronic states. This is one step at one site of one model, and another mechanism can be lower. The energies have no vibrations, tunnelling or temperature.", "known_errors": "Against 10 measured activation energies of H₂'s reaction with dangling bonds and of the H's loss, with zero-point terms, HSE06 was 0.35 eV off on average (16% of their size). That missed our marks, but beat predicting no change between like cases. The others' mean misses were: HISS 0.36 eV (17%), r²SCAN 0.39 eV (18%). At the Si and Ge of a channel, its barriers counted from H₂ in the gas were on average 0.33 eV too low (21%), and its energies to free an H atom 0.48 eV too high (18%). Some of the measured barriers count from H₂ dissolved in the oxide, which could move that first error by 0.1 eV (6%) either way. Those are all in Si, SiGe, SiC or SiO₂, and no other material's, passivant's or step's energy was checked. In 162 cases drawn at random, a wider search from another seed found a top over 0.1 eV lower in r²SCAN for 11, by up to 1.05 eV (65% of its barrier). In 124 cases, VASP's r²SCAN barrier on the same structures differed by 0.01 eV on average (0.9%).", "conventions": "The reaction energy is the end's less the start's. Each is this route's own local minimum, with the reactants or the products side by side, and their lowest form can lie well under it. Atoms keep their numbers in the clean stack, but for added ones and the site's own H, which follow those, and z runs across the layers. Each near atom is given in one periodic image, so a bond may cross the cell's edge. An IAO charge is an atom's charge in our DFT code's intrinsic atomic orbitals. This thin cell's gap is wider than the bulk's, so it can hold a carrier on atoms that it would leave in a thick layer.", "bonds_in_HSE06": {"broken": ["Ga5–H271", "Ga13–O104", "Ga13–O113"], "formed": ["Ga5–Ga13", "O104–H271"]}, "barrier_eV": {"HSE06": 1.88, "HISS": 2.12, "r²SCAN": 1.83}, "reverse_barrier_eV": {"HSE06": 1.36, "HISS": 1.48, "r²SCAN": 1.26}, "reaction_energy_eV": {"HSE06": 0.52, "HISS": 0.64, "r²SCAN": 0.58}, "agreement_of_the_functionals": {"spread_of_the_barrier": "0.29 eV, or 15% of HSE06's barrier", "all_give_the_reaction_energy_one_sign": true}, "paths": {"HSE06": {"distance_along_it_angstrom": [0.0, 0.83, 1.61, 2.28, 2.98, 3.76, 4.51], "uncorrected_energy_eV": [0.0, 0.57, 1.89, 1.29, 1.12, 0.71, 0.52], "lengths_angstrom": {"Ga5–Ga13": [3.22, 3.25, 3.07, 2.79, 2.6, 2.52, 2.52], "Ga5–H271": [1.61, 1.57, 1.75, 2.1, 2.52, 3.25, 3.77], "Ga13–O104": [1.94, 2.05, 2.19, 2.54, 2.92, 2.92, 2.6], "Ga13–O113": [1.97, 1.95, 1.99, 2.21, 2.68, 2.84, 2.7], "Ga13–H271": [2.05, 1.85, 1.87, 2.04, 2.07, 2.33, 2.65], "O104–H271": [2.72, 2.15, 1.31, 0.98, 0.96, 0.96, 0.96]}}, "r²SCAN": {"distance_along_it_angstrom": [0.0, 0.77, 1.61, 2.32, 3.09, 3.77, 4.53], "uncorrected_energy_eV": [0.0, 0.47, 1.83, 1.32, 1.13, 0.75, 0.58], "lengths_angstrom": {"Ga5–Ga13": [3.2, 3.23, 3.06, 2.75, 2.57, 2.51, 2.51], "Ga5–H271": [1.6, 1.57, 1.75, 2.12, 2.64, 3.29, 3.8], "Ga13–O104": [1.95, 2.02, 2.2, 2.58, 2.96, 2.9, 2.56], "Ga13–O113": [1.97, 1.96, 2.0, 2.24, 2.73, 2.81, 2.68], "Ga13–H271": [2.03, 1.84, 1.86, 2.02, 2.08, 2.32, 2.66], "O104–H271": [2.72, 2.2, 1.31, 0.99, 0.96, 0.97, 0.97]}}}, "hydrogen's_vibrations_in_r²SCAN": {"moving_atoms_with_all_others_held": ["H271"], "harmonic_modes_per_cm": {"start": [706, 854, 1713], "top": ["1116i", 1145, 1444], "end": [510, 845, 3613]}, "zero_point_energy_to_add_eV": {"barrier": {"H": -0.042, "D": -0.03}, "reverse_barrier": {"H": -0.148, "D": -0.104}, "reaction_energy": {"H": 0.105, "D": 0.074}}}, "rates": {"about": "Estimates as (kT/h) exp(−barrier/kT), with any zero-point term above, and with no entropy or tunnelling. They are for atoms that already lie as at that end, so the supply of a reactant isn't in them. A barrier under 0.15 eV has none, nor has a path with no top between its ends, or an end that is held or that lies over a dip. The isotope ratio is from the harmonic partition functions of the modes above. An error of 0.1 eV is a factor of 18 at 125 °C, and of 6 at 400 °C.", "forward at 125 °C": {"log10_per_second": {"HSE06": -10.3, "HISS": -13.4, "r²SCAN": -9.7}, "spread_in_decades": 3.7, "rate_over_that_with_D_for_every_moving_H": 1.6}, "forward at 400 °C": {"log10_per_second": {"HSE06": -0.6, "HISS": -2.4, "r²SCAN": -0.2}, "spread_in_decades": 2.2, "rate_over_that_with_D_for_every_moving_H": 1.5}, "reverse at 125 °C": {"log10_per_second": {"HSE06": -2.4, "HISS": -3.9, "r²SCAN": -1.2}, "spread_in_decades": 2.7, "rate_over_that_with_D_for_every_moving_H": 4.1}, "reverse at 400 °C": {"log10_per_second": {"HSE06": 4.1, "HISS": 3.2, "r²SCAN": 4.8}, "spread_in_decades": 1.6, "rate_over_that_with_D_for_every_moving_H": 2.5}}, "electrons_in_HSE06": {"gap of β-Ga₂O₃, eV": 4.19, "start": {"iao_charges": {"H271": -0.16, "Ga5": 0.99, "Ga4": 1.16, "Ga13": 1.1, "O104": -0.77}, "localised orbitals over the valence edge of β-Ga₂O₃": [{"eV": 5.76, "spin": "both", "filling": 0.0, "largest_shares": {"Ga13": 0.09, "Ga4": 0.08, "H271": 0.07, "O235": 0.05}}]}, "top": {"iao_charges": {"H271": 0.15, "Ga5": 0.74, "Ga4": 1.15, "Ga13": 1.03, "O104": -0.73}, "localised orbitals over the valence edge of β-Ga₂O₃": [{"eV": 1.32, "spin": "both", "filling": 1.0, "largest_shares": {"H271": 0.21, "O104": 0.2, "Ga5": 0.19, "Ga13": 0.05}}, {"eV": 5.32, "spin": "both", "filling": 0.0, "largest_shares": {"Ga4": 0.18, "O235": 0.07, "O141": 0.06, "H271": 0.04}}]}, "end": {"iao_charges": {"H271": 0.38, "Ga5": 0.79, "Ga4": 1.14, "Ga13": 0.8, "O104": -0.69}, "localised orbitals over the valence edge of β-Ga₂O₃": [{"eV": 0.79, "spin": "both", "filling": 1.0, "largest_shares": {"Ga5": 0.23, "Ga13": 0.22, "O102": 0.09, "O122": 0.09}}, {"eV": 5.39, "spin": "both", "filling": 0.0, "largest_shares": {"Ga4": 0.18, "O141": 0.06, "O235": 0.06, "Ga13": 0.04}}]}}, "ends_in_HSE06": {"start": [{"atom": "H271", "bonds_angstrom": {"Ga5": 1.605}}, {"atom": "Ga5", "bonds_angstrom": {"H271": 1.605, "O147": 1.821, "O238": 1.904, "O133": 1.91}, "bond_angles_degrees": [91.5, 101.0, 103.3, 109.5, 122.5, 130.3]}, {"atom": "Ga4", "bonds_angstrom": {"O134": 1.798, "O141": 1.858, "O199": 1.902, "O235": 1.946}, "bond_angles_degrees": [88.0, 97.3, 100.3, 107.4, 115.8, 146.1]}, {"atom": "Ga13", "bonds_angstrom": {"O102": 1.912, "O104": 1.942, "O113": 1.966, "O122": 2.012, "O127": 2.113}}, {"atom": "O104", "bonds_angstrom": {"Ga20": 1.843, "Ga13": 1.942, "Ga14": 1.985}, "bond_angles_degrees": [104.1, 122.0, 127.3]}], "end": [{"atom": "H271", "bonds_angstrom": {"O104": 0.963}}, {"atom": "Ga5", "bonds_angstrom": {"O147": 1.866, "O238": 1.944, "O133": 1.975, "Ga13": 2.518}, "bond_angles_degrees": [89.5, 96.9, 102.1, 105.1, 121.3, 131.2]}, {"atom": "Ga4", "bonds_angstrom": {"O134": 1.801, "O141": 1.862, "O199": 1.902, "O235": 1.94}, "bond_angles_degrees": [87.6, 97.0, 100.6, 106.7, 115.7, 147.1]}, {"atom": "Ga13", "bonds_angstrom": {"O127": 1.95, "O102": 1.995, "O122": 2.067, "Ga5": 2.518}, "bond_angles_degrees": [81.7, 83.6, 102.5, 115.1, 142.8, 143.2]}, {"atom": "O104", "bonds_angstrom": {"H271": 0.963, "Ga20": 1.879, "Ga14": 2.088}, "bond_angles_degrees": [110.2, 117.4, 127.2]}]}, "near_atoms_in_HSE06_angstrom": {"start": {"H271": [0.52, 0.73, -1.14], "O104": [0.07, -0.79, 1.06], "Ga5": [-0.95, 0.25, -1.6], "Ga13": [1.71, -0.36, 0.12], "Ga20": [-1.04, 0.37, 1.95], "O147": [-1.68, -1.32, -1.03], "O100": [-0.61, 2.02, 1.27], "Ga14": [-0.61, -2.4, 0.13], "O122": [1.24, -2.05, -0.86], "O102": [2.17, 1.33, 0.88], "O133": [-2.24, 1.55, -1.07], "O95": [-2.75, -0.07, 1.41], "O238": [-0.57, -0.49, -3.31], "O113": [2.85, -1.49, 1.26], "O127": [3.49, 0.04, -0.95], "O134": [-0.04, 3.72, -0.82], "O116": [0.66, -3.6, 1.18], "O108": [-2.05, -2.92, 1.36], "Ga4": [1.0, 3.07, -2.14], "O235": [-0.35, 2.23, -3.27], "Ga8": [2.42, -3.24, 0.29], "O72": [1.58, -0.16, 3.82], "Ga12": [3.71, 1.91, -0.19], "O141": [2.73, 2.97, -1.48], "Ga23": [2.74, -1.37, 3.14], "O80": [-0.59, -2.28, 3.85], "Ga24": [0.54, -3.47, 3.05], "Ga7": [4.62, -1.1, 0.38]}, "top, those over 0.1 Å from the start": {"H271": [0.0, 0.0, 0.0], "Ga5": [-0.81, 0.23, -1.53], "Ga13": [1.84, -0.32, -0.08]}, "end, those over 0.1 Å from the start": {"H271": [0.74, -0.89, 1.75], "O104": [-0.07, -0.81, 1.24], "Ga5": [-0.73, 0.26, -1.52], "Ga13": [1.59, -0.02, -0.6], "Ga20": [-1.2, 0.48, 2.01], "O102": [2.13, 1.33, 0.77], "O127": [3.48, 0.12, -1.06]}}, "other_routes_in_r²SCAN": ["Its top lies 0.07 eV over the given one's.", "Its top lies 0.17 eV over the given one's."], "run_times": ["r²SCAN relaxation in our DFT code (270 atoms): 60 s on 16 vCPUs (AMD EPYC).", "r²SCAN single point with a search for lower states in our DFT code, 4 runs (270 atoms): 108 to 251 s each on 16 vCPUs (AMD EPYC, AMD EPYC 9755, Intel Xeon).", "sketches of the reaction's routes from a model of springs: 5 s on 2 vCPUs (AMD EPYC).", "searches for saddles and their ends with a learned potential, and not DFT (270 atoms): 41 s on one shared H100.", "r²SCAN single point in our DFT code, 4 runs (270 atoms): 55 to 83 s each on 16 vCPUs (AMD EPYC, Intel Xeon).", "r²SCAN relaxation of a reaction's end in our DFT code, 8 runs (270 atoms): 64 to 226 s each on 16 vCPUs (AMD EPYC, Intel Xeon).", "r²SCAN elastic band in our DFT code, 3 runs (270 atoms): 465 to 1,313 s each on 16 vCPUs (AMD EPYC, Intel Xeon).", "HSE06 relaxation in our DFT code (270 atoms): 278 s on 16 vCPUs (AMD EPYC).", "HSE06 single point with a search for lower states in our DFT code, 4 runs (270 atoms): 558 to 1,802 s each on 32 vCPUs (AMD EPYC, Intel Xeon).", "HSE06 relaxation of a reaction's end in our DFT code, 2 runs (270 atoms): 264 to 711 s each on 16 vCPUs (AMD EPYC, AMD EPYC 9755).", "HSE06 elastic band in our DFT code (270 atoms): 2,833 s on 32 vCPUs (Intel Xeon).", "HISS single point with a search for lower states in our DFT code, 4 runs (270 atoms): 734 to 1,066 s each on 32 vCPUs (AMD EPYC, Intel Xeon).", "r²SCAN displacements of hydrogen in our DFT code, 3 runs (270 atoms): 181 to 319 s each on 16 vCPUs (AMD EPYC, Intel Xeon, Intel Xeon 6975P-C)."]}